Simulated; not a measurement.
{"material": "amorphous Sb₅₂Te₄₈", "family": "selector and phase-change alloys", "design": {"base": "Te", "second": "Sb", "second_percent": 52, "third": null, "third_percent": 0, "fourth": null, "fourth_percent": 0}, "nominal_atomic_percent": {"Sb": 52.0, "Te": 48.0}, "method": "One cell of this glass, which learned potentials quenched from the melt and DFT then relaxed. One cell's values scatter about the glass's. The melts were cooled under a load, which was chosen to bring six trial glasses near their measured densities. So fast a quench leaves more disorder than a real glass has, and the composition may really crystallise or unmix. VASP then calculated the cells in r²SCAN+rVV10 at one k-point, without spin. A cell counts as relaxed if no force is over 0.15 eV/Å. A learned potential proposes how the ions follow a strain or a field, and directions in which it slides are pinned. That can leave one cell's modulus a fifth too high. The moduli are Voigt's averages, an upper bound. Neighbours are counted within 0.4 Å of the sum of their covalent radii but not across four-membered rings, and their means are over the atoms. The mean bond length averages each kind of bond's median. The formation energy is from the elements' crystals and molecules, whose runs had their own cutoff and k-meshes, with no correction. The electrons' responses are plain r²SCAN's. The spectrum is of independent electrons on a finer mesh, with the empty bands raised by HSE06's shift. Tauc's line is fitted where α is 100,000 to 400,000 per cm. The index is at 1550 nm, from that spectrum alone. The index leaves out the defects' absorption, below the Tauc gap or under 0.25 eV in r²SCAN. A nearly gapless cell's index can be a fifth from the others'.", "check_against_measurements": {"summary": "Against measurements on chalcogenide films and glasses, this method's mean error, and its root-mean-square error in a change, were: density 3% low and 4% (32 cases, and 1 with no value); Young's modulus 14% low and 20% (32 cases); index 7% high and 11% (18 cases); dielectric constant κ 4% high and 24% (8 cases, and 2 with no value); Tauc gap 22% low and 29% (27 cases). Over amorphous materials of all sorts, they were 1% high and 2% for 50 bond lengths, and 1% high and 13% for 53 coordination numbers. Between like materials the Tauc gap did no better than predicting no change. There were too few cases to judge dielectric constant κ. No formation energy or thermal conductivity was compared.", "properties": {"density": {"bar": "met", "least_change_taken_as_resolved": "10%"}, "Young's modulus": {"bar": "missed, with an error in a change of 20%, against a bar of 13% and 44% for predicting no change", "least_change_taken_as_resolved": "22%"}, "refractive index": {"bar": "missed, with an error in a change of 11%, against a bar of 3.5% and 22% for predicting no change", "least_change_taken_as_resolved": "13%"}, "mean bond length": {"bar": "missed, with an error in a change of 2.7% among films, against a bar of 2% and 22% for predicting no change", "least_change_taken_as_resolved": "4%"}, "mean coordination number": {"bar": "missed, with an error in a change of 13% (15% among films), against a bar of 10% and 69% for predicting no change", "least_change_taken_as_resolved": "17%"}}, "failed": {"Tauc gap, between like materials": "an error in a change of 29%, against a bar of 9% and 24% for predicting no change"}}, "atoms_in_the_cell": {"Sb": 52, "Te": 48}, "density_g_per_cm3": 5.942, "youngs_modulus_gpa": 21.984, "mean_coordination": 2.7, "mean_bond_length_angstrom": 2.894, "formation_energy_ev_per_atom": 0.03, "bulk_modulus_gpa": 17.976, "shear_modulus_gpa": 8.48, "failures": [], "structure_from_the_learned_potential": {"cubic_cell_side_angstrom": 14.945, "positions_angstrom": {"Sb": [[1.747, 6.55, 3.308], [8.85, 8.089, 7.959], [11.462, 3.7, 13.994], [8.943, 11.166, 10.636], [1.552, 2.06, 10.125], [14.445, 1.472, 14.126], [5.569, 1.003, 7.751], [2.69, 2.213, 1.945], [7.903, 7.009, 0.915], [1.678, 9.934, 8.784], [3.342, 14.485, 3.006], [4.308, 10.717, 5.997], [4.79, 6.583, 6.481], [14.745, 11.124, 4.231], [13.939, 1.941, 6.226], [6.826, 5.405, 10.455], [1.868, 13.489, 0.718], [11.304, 6.937, 8.876], [0.015, 13.448, 10.894], [14.023, 6.806, 13.884], [4.969, 11.301, 11.363], [0.294, 5.835, 6.97], [2.413, 1.317, 14.03], [11.332, 14.253, 5.088], [11.453, 13.068, 13.345], [14.256, 13.605, 13.7], [10.561, 4.351, 7.903], [7.902, 5.041, 4.377], [10.543, 0.775, 12.683], [8.275, 8.313, 10.863], [5.707, 11.193, 1.735], [13.195, 4.918, 2.636], [14.319, 12.366, 1.575], [10.631, 6.529, 11.697], [11.818, 2.309, 1.812], [5.686, 8.6, 12.188], [2.167, 9.077, 0.665], [12.985, 9.963, 10.262], [8.448, 0.699, 14.686], [3.976, 5.421, 14.672], [7.94, 10.996, 3.695], [7.425, 13.782, 4.278], [6.506, 14.718, 11.164], [2.829, 6.22, 10.177], [8.976, 13.722, 6.68], [3.179, 4.55, 7.809], [8.362, 1.574, 7.154], [0.334, 13.463, 7.713], [5.042, 5.197, 3.835], [11.176, 9.92, 1.685], [13.061, 7.588, 6.084], [7.626, 2.107, 4.396]], "Te": [[0.359, 4.864, 0.678], [13.319, 4.878, 11.929], [6.888, 12.588, 13.022], [5.357, 3.105, 1.395], [10.963, 2.12, 4.685], [13.856, 1.251, 10.766], [9.476, 8.152, 3.093], [2.965, 12.593, 8.514], [0.234, 7.211, 9.58], [3.288, 11.379, 14.426], [6.291, 1.8, 13.052], [14.179, 10.684, 7.365], [7.642, 5.149, 7.196], [6.657, 9.279, 5.644], [11.556, 6.215, 0.468], [5.357, 7.548, 2.055], [12.155, 12.692, 10.485], [10.398, 10.531, 8.272], [14.62, 0.849, 2.013], [2.344, 7.981, 5.801], [9.088, 3.217, 0.932], [2.811, 14.747, 11.322], [4.988, 3.177, 9.646], [0.42, 13.844, 4.868], [12.396, 0.037, 7.662], [4.829, 2.246, 5.271], [11.764, 9.109, 12.679], [11.319, 5.523, 5.271], [9.209, 14.898, 10.327], [9.132, 3.88, 10.776], [14.125, 7.88, 3.39], [10.906, 14.228, 1.445], [1.643, 1.199, 7.348], [4.483, 8.391, 9.396], [5.103, 13.492, 5.801], [6.521, 5.341, 13.356], [2.426, 7.588, 13.216], [2.459, 3.864, 12.801], [6.641, 11.615, 9.089], [14.476, 9.918, 0.126], [3.363, 10.927, 3.333], [7.954, 9.269, 14.208], [13.622, 3.826, 8.303], [11.85, 10.827, 4.313], [9.256, 11.964, 1.026], [5.638, 14.073, 1.428], [0.748, 10.488, 11.435], [0.803, 4.111, 4.418]]}}, "structure_relaxed_by_dft": {"cubic_cell_side_angstrom": 15.155, "positions_angstrom": {"Sb": [[1.841, 6.577, 3.418], [9.133, 8.336, 8.033], [11.887, 3.507, 14.491], [9.124, 11.417, 10.83], [1.292, 2.197, 10.058], [14.908, 1.613, 14.255], [5.702, 1.142, 7.852], [3.241, 2.275, 1.982], [7.921, 7.175, 0.985], [1.628, 10.0, 8.985], [3.404, 14.632, 2.853], [4.269, 10.923, 6.047], [4.88, 6.824, 6.584], [14.971, 11.002, 4.256], [14.155, 1.931, 6.399], [6.744, 5.594, 10.585], [1.822, 13.559, 0.594], [11.467, 7.028, 9.134], [15.144, 13.677, 11.13], [14.008, 6.829, 14.09], [5.103, 11.525, 11.496], [0.362, 5.909, 7.126], [2.651, 1.326, 14.148], [11.424, 14.36, 5.297], [11.633, 13.325, 13.798], [14.5, 13.93, 13.92], [10.574, 4.484, 8.107], [8.016, 5.107, 4.439], [10.628, 0.748, 12.943], [8.367, 8.569, 10.887], [5.805, 11.178, 1.804], [13.596, 4.841, 2.826], [14.574, 12.302, 1.718], [10.496, 6.695, 11.889], [12.45, 2.086, 2.121], [5.829, 8.832, 12.321], [2.177, 9.202, 0.67], [13.109, 10.065, 10.523], [8.318, 0.966, 14.752], [3.852, 5.518, 14.676], [7.986, 11.212, 3.814], [7.364, 13.974, 4.394], [6.71, 14.843, 11.114], [2.884, 6.302, 10.336], [8.956, 14.035, 6.804], [3.285, 4.713, 7.898], [8.448, 1.691, 7.172], [0.254, 13.441, 7.704], [5.16, 5.411, 4.009], [11.239, 10.064, 1.675], [13.286, 7.57, 6.133], [7.555, 2.203, 4.362]], "Te": [[0.452, 4.995, 0.727], [13.08, 4.921, 12.138], [7.041, 12.887, 13.156], [5.949, 2.773, 1.505], [11.116, 1.98, 4.656], [13.966, 1.223, 10.953], [9.61, 8.232, 3.075], [2.861, 12.63, 8.671], [0.232, 7.174, 9.806], [3.321, 11.472, 14.583], [6.319, 1.813, 12.893], [14.33, 10.693, 7.603], [7.849, 5.2, 7.267], [6.731, 9.632, 5.858], [11.785, 6.132, 0.608], [5.386, 7.712, 2.146], [12.303, 12.785, 10.829], [10.594, 10.78, 8.438], [15.115, 1.053, 1.958], [2.421, 8.118, 5.844], [9.202, 3.606, 0.164], [2.705, 0.033, 11.348], [5.045, 3.324, 9.752], [0.257, 13.808, 4.855], [12.528, 0.069, 7.803], [4.874, 2.42, 5.408], [11.853, 9.118, 12.96], [11.648, 5.419, 5.373], [9.452, 0.11, 10.459], [9.049, 4.017, 10.782], [14.398, 7.875, 3.474], [11.017, 14.509, 1.426], [1.576, 1.058, 7.437], [4.441, 8.598, 9.662], [5.015, 13.747, 5.903], [6.454, 5.442, 13.459], [2.551, 7.745, 13.41], [2.544, 3.862, 12.79], [6.809, 11.848, 9.252], [14.702, 10.022, 0.005], [3.427, 11.097, 3.359], [8.078, 9.413, 14.495], [13.929, 3.891, 8.442], [12.06, 10.881, 4.312], [9.377, 12.189, 1.054], [5.772, 14.086, 1.47], [0.694, 10.596, 11.623], [0.86, 4.173, 4.583]]}}, "run_times": ["melt and quench on a learned NEP in LAMMPS, and an anneal on PET-MAD-S 1.6, 6 runs (100 atoms): 1,256 to 1,446 s each on 4 vCPUs (AMD EPYC, Intel Xeon).", "r²SCAN+rVV10 relaxation in VASP, 6 runs (100 atoms): 564 to 2,277 s each on 16 vCPUs (AMD EPYC, Intel Xeon).", "r²SCAN response to a field in VASP, with no result, 3 runs: 102 to 160 s each on 16 vCPUs (AMD EPYC).", "r²SCAN+rVV10 elastic constants in VASP, 5 runs (100 atoms): 1,213 to 2,089 s each on 16 vCPUs (AMD EPYC, Intel Xeon).", "HSE06 levels in VASP, 4 runs (100 atoms): 169 to 195 s each on 16 vCPUs (AMD EPYC, Intel Xeon).", "r²SCAN optical spectrum in VASP, 4 runs (100 atoms): 436 to 1,262 s each on 16 vCPUs (AMD EPYC, Intel Xeon).", "r²SCAN response to a field in VASP (100 atoms): 10,196 s on 16 vCPUs (AMD EPYC).", "r²SCAN+rVV10 elastic constants in VASP, with no result: 1,994 s on 16 vCPUs (AMD EPYC)."]}